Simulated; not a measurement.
{"formula": "ZnO", "space_group": "P6_3mc", "property": "relaxed structure and ground state", "method": {"name": "B3LYP", "program": "dft", "in_general": "The crystal is relaxed with density functional theory in a plane-wave PAW code, using B3LYP, a hybrid functional that was fitted to molecules, with a fifth of exact exchange, with spin. DFT starts from a learned potential's guess (PET-MAD or PET-OMat) where that lies near the starting structure, and from the starting structure too where the guess goes far. A few collinear magnetic orders are tried wherever a moment survives, and the relaxation keeps the starting symmetry unless such an order lowers it. All this is at 0 K, for perfectly ordered crystals, without zero-point energy, spin–orbit coupling, a Hubbard U or long-range dispersion forces. Here r²SCAN relaxes each crystal first and searches its magnetic orders. B3LYP then relaxes it again on a coarser k-mesh, and its energy is corrected to the usual mesh by the change that r²SCAN shows between the two. In HSE06, where we tested it, that leaves an error of about 2 meV per atom in an insulator, and up to 20 in a metal. Where both functionals give a crystal no moments and a gap of over 0.15 eV, and r²SCAN shows that the coarser mesh displaces its structure, that is corrected in the same way."}, "structure": {"cell": {"a": 3.275, "c": 5.28}, "sites": [["Zn", "2b", "1/3", "2/3", 0], ["O", "2b", "1/3", "2/3", 0.3796]], "relaxed_in": "B3LYP", "starting_structure": "a measured one from the Crystallography Open Database", "before_relaxation": {"space_group": "P6_3mc", "cell": {"a": 3.249, "c": 5.206}, "sites": [["Zn", "2b", "1/3", "2/3", 0], ["O", "2b", "1/3", "2/3", 0.379]]}}, "values": {"volume_Å3_per_atom": 12.26, "density_g_per_cm3": 5.51, "formation_energy_eV_per_atom": -1.667, "band_gap_eV": 2.78, "least_direct_gap_eV": 2.78, "magnetic_order": "none"}, "measured": ["Measured at 298 K: a = 3.249 Å and c = 5.206 Å (Schreyer et al., Journal of Applied Crystallography, 2014; COD 2300450). The relaxed volume is 3.0% larger. In the measured cell, the relaxed fractional coordinates put every atom within 0.01 Å of its measured place."], "notes_on_the_results": {"notes": ["Relaxed ZnO: space group P6_3mc, 4 atoms in the primitive cell, 12.26 Å³ per atom, 5.51 g/cm³", "Neighbours: Zn has 4 O (3 at 1.99 and 1 at 2.00 Å) [ZnO₄ tetrahedron]. O has 4 Zn (3 at 1.99 and 1 at 2.00 Å). The shortest Zn–Zn distance is 3.25 Å.", "Formation energy: −1.667 eV per atom, from hcp Zn (space group P6_3/mmc) and O₂ molecules.", "Magnetism: no moments.", "r²SCAN had relaxed the crystal to 11.81 Å³ per atom.", "Band gap (B3LYP): 2.78 eV, direct, at Γ. On this structure r²SCAN's gap is 1.18 eV, and direct."]}, "run_times": {"this_calculation": ["r²SCAN single point, 4 runs (4 atoms): from 2 s (144 k-points) to 11 s (245 k-points, spin-polarised) on 4 vCPUs (Intel Xeon), summing to 19 s.", "r²SCAN relaxation (4 atoms, 245 k-points, 4 steps): 8 s on 4 vCPUs (Intel Xeon).", "B3LYP relaxation (4 atoms, 144 k-points, 5 steps): 17 s on 16 vCPUs (Intel Xeon).", "r²SCAN single point with band energies, 2 runs (4 atoms, 245 k-points): 2 s (bands at 3 k-points) and 4 s (bands at 125 k-points) on 4 vCPUs (Intel Xeon).", "B3LYP single point (4 atoms, 320 k-points): 6 s on 16 vCPUs (Intel Xeon).", "Together these used 8.3 vCPU-minutes."]}}